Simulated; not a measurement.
{"formula": "Nb5RhIr4", "space_group": "P4/mmm", "property": "orbital make-up of the electronic states", "method": {"name": "r²SCAN, with Löwdin's projections of the states", "program": "our DFT code", "known_error": "In our tests on 61 crystals, our DFT code and VASP agreed within 0.05 eV on a centre and 1 point on a share nine times in ten, but another choice of orbitals often changes a share by 10 to 60% of itself, and typically moves a centre by 0.1 eV, or by 0.3 for an early metal's d and 0.7 for a metal's p."}, "notes": ["Our DFT code projects the states on free atoms' orbitals, made orthogonal by Löwdin's method, and our own script averages over energy, so counts and shares are approximate.", "A shell's centre is the mean energy of the middle 80% of its filled states, over all its element's atoms, and its marks are the means around their 10% and 90% points. Its count includes its share of the bonds, so a formally empty shell has one too.", "Energies are from the Fermi level, and states are counted down to −12 eV, or −17 for Nb 4d. A shell may have gaps between its marks, so its centre is a mean and needn't be a level. Weight in a distant band can pull a mark far out, and the centre too.", "Densities of states are of both spins, and are converged to about 5%, except beside narrow peaks and in dips. Those at the Fermi level are averaged over about 0.1 eV, so beside a steep edge they take in its tail.", "The rest of the states lies in shells that aren't named, such as most elements' outer s, or in no orbital, as between the atoms. Most metals' empty p shells aren't projected on, so their neighbours' counts and shares take in part of that weight.", "These states are calculated without spin–orbit coupling, which would split Ir 5d."], "structure": {"cell": {"a": 2.86, "c": 19.309}, "sites": [["Nb", "1a", 0, 0, 0], ["Nb", "2g", 0, 0, 0.2004], ["Nb", "2g", 0, 0, 0.4002], ["Rh", "1d", 0.5, 0.5, 0.5], ["Ir", "2h", 0.5, 0.5, 0.1], ["Ir", "2h", 0.5, 0.5, 0.301]], "relaxed_in": "r²SCAN", "starting_structure": "a calculated one from the Alexandria database"}, "values": {"filled_shells": {"Nb 4d": {"electrons_per_atom": 4.2, "centre_eV": -2.67, "lower_mark_eV": -5.3, "upper_mark_eV": -0.4}, "Rh 4d": {"electrons_per_atom": 8.2, "centre_eV": -2.91, "lower_mark_eV": -4.6, "upper_mark_eV": -1.1}, "Ir 5d": {"electrons_per_atom": 7.9, "centre_eV": -3.25, "lower_mark_eV": -5.2, "upper_mark_eV": -1.1}}, "states_at_the_fermi_level_per_eV_per_atom": 0.77, "mean_states_per_eV_per_atom_in_ranges_from_the_fermi_level": {"−1.5 to 0 eV": 0.99, "−0.3 to 0 eV": 0.81, "0 to 0.3 eV": 0.76, "0 to 1.5 eV": 0.56}, "shares_at_the_fermi_level_percent": {"Nb 4d": 61, "Ir 5d": 21, "Rh 4d": 6, "the rest": 12}, "states_at_the_fermi_level_per_eV_per_atom_of_its_element": {"Nb 4d": 0.94, "Rh 4d": 0.44, "Ir 5d": 0.4}}, "ground_state": {"method": "r²SCAN", "program": "our DFT code", "energy_above_hull_meV_per_atom": 14, "magnetic_order": "none"}, "notes_on_the_results": {"notes": ["Within 1.5 eV of the Fermi level the density of states, per eV and atom and averaged over about 0.1 eV, is highest (1.26) at −0.65 eV. Within 1.5 eV of the Fermi level it is lowest (0.39) at +0.95 eV."]}, "run_times": {"this_property": ["Our DFT code, r²SCAN single point with density of states (10 atoms, 432 k-points, 2,116-point k-mesh for the density of states): 20 s on 16 vCPUs (AMD EPYC)."]}}